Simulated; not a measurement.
{"formula": "Pu2HCl8", "space_group": "P-1", "property": "relaxed structure and formation energy", "method": {"name": "r²SCAN+rVV10", "program": "dft", "known_error": "On compounds of Pa to Cm in our tests, with or without rVV10, it missed over 50 measured formation enthalpies by 0.07 to 0.08 eV per atom and 147 volumes by 2.2% on average."}, "notes": ["A learned potential took the relaxation's first steps, and DFT finished it. No distortion of lower symmetry was looked for, except any that an order of spins or orbitals brings, so the crystal may be unstable against one.", "The values with spin–orbit coupling rest on a further run, with no atom moved and the spins started along c. All the others leave it out. With Pa to Cm we haven't tested the coupling's effect on the formation energy against measurement, and it can differ much between functionals and between programs.", "The hull is built from a list of measured and predicted phases of these elements, in the same method. Most of those were relaxed by a learned potential and then loosely by DFT, which in a few left the potential's cell as it was.", "In our tests the cohesive energies of Th to Cm missed by up to 1 eV per atom.", "The density takes Pu's mass number as 244.", "A label such as Cl1 counts that element's sites, in the structure's order.", "The formation energy is relative to distorted δ-Pu (not its usual form, antiferromagnetic in r²SCAN+rVV10, unlike the real metal), H₂ molecules and Cl₂ molecules.", "Our list of phases has no other structure of this formula, so none was compared.", "A partly filled 5f shell has several states in r²SCAN, and a calculation can end in one that is up to 0.1 eV per atom above the lowest, with another gap and another ranking of the magnetic orders. An order of the 5f electrons can distort a crystal far more here than it really does: in our tests it strained a cubic one by 3.5%.", "The moments on plutonium are the spins alone, without the orbital moment, which opposes the spin and is usually as large or larger. The real moments on plutonium, and their order, may be quite different, or they may vanish.", "Plutonium has no stable isotope, so this crystal is radioactive.", "r²SCAN+rVV10 can choose the wrong magnetic order, or give one to a crystal that really has none."], "caution": "Some of these results are doubtful; see the notes after them.", "values": {"formation_energy_eV_per_atom": -1.983, "energy_above_hull_meV_per_atom": 24, "cohesive_energy_eV_per_atom": 3.82, "band_gap_eV": 0.1, "gap_is_direct": true, "least_direct_gap_eV": 0.1, "density_g_per_cm3": 4.67, "volume_Å3_per_atom": 24.96, "magnetic_order": "ferromagnetic", "kind_of_order_is_decided_in_this_method": false, "net_moment_μB_per_formula_unit": 9.0, "formation_energy_with_spin_orbit_eV_per_atom": -1.984, "band_gap_with_spin_orbit_eV": 0.0, "dimensions_of_bonding": 3, "is_polar": false, "nearest_neighbours_Å": {"H–Cl": 1.55, "Pu–Cl": 2.69}, "neighbours": {"Pu": "7 Cl at 2.69 to 2.76 Å", "H": "2 Cl at 1.55 Å (180° apart)", "Cl1": "1 H at 1.55 Å and 1 Pu at 2.71 Å", "Cl2": "2 Pu at 2.69 and 2.74 Å (106° apart)", "Cl3": "2 Pu at 2.71 and 2.74 Å (107° apart)", "Cl4": "2 Pu at 2.72 and 2.76 Å (103° apart)"}, "lowest_mixture_of_other_formulas": [{"formula": "PuCl4", "space_group": "C2/c", "share_of_atoms": 0.455, "formation_energy_eV_per_atom": -2.151, "structure_is_by_analogy": true}, {"formula": "PuCl3", "space_group": "P6_3/m", "share_of_atoms": 0.364, "formation_energy_eV_per_atom": -2.514, "structure_is_from": "the Materials Project"}, {"formula": "HCl", "space_group": "Cmc2_1", "share_of_atoms": 0.182, "formation_energy_eV_per_atom": -0.632, "structure_is_from": "the Materials Project"}], "energy_above_that_mixture_meV_per_atom": 24}, "structure": {"cell": {"a": 6.679, "b": 6.695, "c": 6.934, "alpha": 74.41, "beta": 84.07, "gamma": 66.81}, "sites": [["Pu", "2i", 0.4418, 0.7197, 0.6969], ["H", "1a", 0, 0, 0], ["Cl", "2i", 0.1802, 0.0556, 0.8632], ["Cl", "2i", 0.2402, 0.5467, 0.498], ["Cl", "2i", 0.2562, 0.5015, 0.0011], ["Cl", "2i", 0.2809, 0.0532, 0.3613]], "relaxed_in": "r²SCAN+rVV10", "before_relaxation": {"source": "a calculated one from the Alexandria database", "space_group": "C2/m", "cell": {"a": 11.142, "b": 8.36, "c": 7.497, "beta": 107.8}, "sites": [["Pu", "4i", 0.3021, 0, 0.4333], ["H", "2a", 0, 0, 0], ["Cl", "4i", 0.1464, 0, 0.073], ["Cl", "4i", 0.4935, 0, 0.2675], ["Cl", "8j", 0.1729, 0.186, 0.6275]]}}, "notes_on_the_results": {"notes": ["The crystal's relaxation began in space group C2/m with 11 atoms in the primitive cell, and didn't keep that symmetry.", "Through its 7 Cl, Pu shares edges with 3 Pu.", "The magnetic order is undecided, since the lowest states are too close to rank with confidence.", "The band gap is direct, at the zone-boundary point k = (0, 0.5, 0). Both edges of the gap belong to the majority spin. r²SCAN puts the filled 5f levels of plutonium too high and the empty ones too low, so the real gap may be much wider than r²SCAN's, as it was by 1.5 to 2 eV in our tests of three dioxides. Here k is in the reciprocal axes of the conventional cell.", "With spin–orbit coupling any gap is at most 0.03 eV."]}, "run_times": {"relaxation_and_ground_state": ["The learned potential PET-OMat, first guess at the structure, which DFT may not use (11 atoms): 8 s on 4 vCPUs (Intel Xeon).", "r²SCAN+rVV10 single point, 9 runs (spin-polarised): from 98 s (11 atoms, 30 k-points) to 6.9 min (22 atoms, 48 k-points, light settings) on 4 vCPUs (Intel Xeon), summing to 35 min.", "r²SCAN+rVV10 single point, 40 runs (spin-polarised): from 17 s (11 atoms, 96 k-points, light settings) to 13 min (22 atoms, 72 k-points) on 16 vCPUs, summing to 1.9 h.", "r²SCAN+rVV10 relaxation, 5 runs (spin-polarised): from 5.3 min (11 atoms, 144 k-points, 8 steps) to 43 min (22 atoms, 72 k-points, 30 steps) on 16 vCPUs (Intel Xeon), summing to 72 min.", "r²SCAN+rVV10 relaxation (22 atoms, 40 k-points, spin-polarised, 2 steps): 8.2 min on 32 vCPUs (Intel Xeon).", "r²SCAN+rVV10 relaxation, with its SCF unconverged (22 atoms, 40 k-points, spin-polarised): 3.0 min on 16 vCPUs (AMD EPYC).", "r²SCAN+rVV10 single point with band energies, 3 runs (11 atoms, spin-polarised): from 4.5 min (120 k-points, bands at 19 k-points) to 14 min (378 k-points, bands at 457 k-points) on 16 vCPUs, summing to 31 min.", "r²SCAN+rVV10+SOC single point with band energies (11 atoms, 120 k-points, bands at 19 k-points): 29 min on 16 vCPUs (Intel Xeon).", "Together these used 73 vCPU-hours."]}}